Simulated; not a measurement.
{"step": "CH2NC(CH3)NC* + O* → CHNC(CH3)NC* + OH*", "face": "Ru(10-15)", "about": "Part of a network of reactions for the thermal atomic layer deposition of Ru on itself. The slab was cut from the crystal at rev-vdW-DF2's lattice (a = 2.711, c = 4.276 Å), and is 7.2 Å thick, with its lowest 50% of atoms held. It has narrow (0001) terraces, between steps of both close-packed sorts. In rev-vdW-DF2's tests of this slab with Cl, CO and an adatom, a finer k-mesh than the energies' moved an energy of adsorption by up to 0.01 eV (0.6%), a wider cell (where the site was the same) by 0.01 eV (0.6%), and more held layers by 0.13 eV (7.0%), where the percentages are of those energies' mean size.", "method": "Plane-wave PAW DFT in our DFT code. rev-vdW-DF2 made the structures and vibrations, from starts that learned potentials proposed, and r²SCAN+rVV10, optB88-vdW and RPBE are single points on those structures. optB88-vdW is close kin to rev-vdW-DF2, so their agreement shows little, and RPBE has no dispersion, so it binds large fragments too weakly. A star marks what is adsorbed. Each fragment is alone in its cell on a clean face, where a film that grows is crowded and rough. Energies are electronic, with no zero-point energy unless they say so. The slab is Ru80, with its lowest 40 atoms held, in a cell of 1.35 nm² by 25 Å, with a dipole correction. Its k-mesh is 2×2 shifted for structures and 3×3 for energies, which are extrapolated from a Gaussian smearing of 0.2 eV. Each energy had a search for lower electronic states. rev-vdW-DF2's also tested for a magnet, and the other methods have spin only where it found one. Wavenumbers are with the slab held still, so by the reduced mass the stretch of a bond to one of its atoms is too low, by up to about half where that atom is much the lighter. Reactants and products are each at their lowest found, and apart, from runs that aren't among those timed here. Atoms count as bonded within 1.22 times the sum of their covalent radii plus 0.1 Å, and hollows of different stacking aren't told apart.", "search": "The learned potential PET-MAD began 18 scans and 40 guesses with the bonds half made, and refined the lowest, which it also tried at 24 other places. Another learned potential climbed from 32 copies of the lowest tops. DFT tried 2 of the lowest paths, and a lower one may exist. Moves between sites and conformers are taken to be faster than the step. One calculator jumped between all these structures, which is the likely cause of any warning on its trajectory's energy.", "known_errors": ["Against 15 barriers of small molecules on Ru, Rh, Ir and NiAl, derived from measurements (three are those of functionals that match molecular beams, one of them RPBE), the mean absolute error was 0.41 eV (46% of the mean size) in rev-vdW-DF2, 0.50 (55%) in r²SCAN+rVV10, 0.35 (39%) in optB88-vdW and 0.16 (18%) in RPBE. On average rev-vdW-DF2 put the 7 from the gas 0.56 eV (77%) too low, the 5 splittings on the surface 0.29 eV (31%) too low and the 3 recombinations 0.28 eV (22%) too high. In rev-vdW-DF2, 29 differences between them of over 0.2 eV (0.87 on average) were 58% off, and 86% had the right sign. So rev-vdW-DF2 missed our pass mark (0.2 eV and 25%, with differences under 50% off and 85% right in sign). RPBE met it. Trends between faces are barely tested. No measured case had a halogen, a precursor or a large ligand, or was on Mo or a silicide.", "A random 162 steps were searched again on PET-MAD alone, about three times as hard and from another seed. In rev-vdW-DF2 its top was over 0.1 eV lower (about 14% of a typical barrier) in 24, and that much higher in 11. Only 10 of the lower ones were converged saddles that lead to the products, and those were at most 0.5 eV lower.", "As a test of the program alone, VASP made r²SCAN+rVV10 single points on the same structures for 1099 steps of smaller fragments without spin. Its barriers differed from our DFT code's by a mean 0.004 eV (0.6% of their mean size), and by at most 0.03."], "outcome": "The top is a saddle that was converged on DFT's forces, with a negative curvature along its mode. DFT relaxations from its two sides gave the structures before and after it. Those could stop at 0.05 eV/Å, so either may be a shelf and no true minimum.", "top_above_the_reactants_eV": {"rev-vdW-DF2": 1.69, "r²SCAN+rVV10": 1.74, "optB88-vdW": 1.81, "RPBE": 1.78, "range": "0.12 eV, 7% of their mean size (0.12 eV without RPBE)"}, "reaction_energy_eV": {"rev-vdW-DF2": 0.19, "r²SCAN+rVV10": 0.14, "optB88-vdW": 0.31, "RPBE": 0.36, "range": "0.22 eV, 88% of their mean size (0.17 eV without RPBE)", "signs": "agree"}, "rates": {"about": "By transition-state theory, at kT/h over the highest in free energy of the top and the two sides, with no tunnelling, diffusion or count of equivalent paths. Where two fragments meet, a constant is per site, and is to be multiplied by both coverages. The adsorbate's atoms vibrate harmonically on a rigid slab, with imaginary modes and those under 50 cm⁻¹ raised to that, which understates the entropy of what is loosely bound.", "°C": [200, 300, 400], "forward": {"rev-vdW-DF2_zero_point_change_to_the_top_eV": -0.14, "rev-vdW-DF2_prefactor_over_the_top_at_300_°C_per_s": "7.5e+12", "log10_rate_constant_per_s": {"rev-vdW-DF2": [-3.7, -0.8, 1.3], "r²SCAN+rVV10": [-4.2, -1.2, 1.0], "optB88-vdW": [-5.0, -1.8, 0.4], "RPBE": [-4.6, -1.5, 0.7], "range": [1.3, 1.0, 0.9], "range_without_RPBE": [1.3, 1.0, 0.9]}}, "backward": {"rev-vdW-DF2_zero_point_change_to_the_top_eV": -0.12, "rev-vdW-DF2_prefactor_over_the_top_at_300_°C_per_s": "8.4e+12", "log10_rate_constant_per_s": {"rev-vdW-DF2": [-1.8, 0.8, 2.6], "r²SCAN+rVV10": [-2.8, 0.0, 1.9], "optB88-vdW": [-1.8, 0.8, 2.6], "RPBE": [-0.9, 1.5, 3.2], "range": [1.9, 1.5, 1.3], "range_without_RPBE": [1.0, 0.8, 0.7]}}}, "in_rev-vdW-DF2": {"apart": {"CH2NC(CH3)NC*": "C to 4 Ru; N to 1 Ru (×2); C to 1 Ru", "O*": "O to 2 Ru", "CHNC(CH3)NC*": "C to 3 Ru; N to 1 Ru; C to 1 Ru; N to 2 Ru; C to 2 Ru", "OH*": "O to 2 Ru"}, "along_the_path": {"before": {"eV_against_the_top_on_the_structures_mesh": -0.83, "parting_C9–H10_Å": 1.13, "forming_H10–O12_Å": 2.32, "bonded": "C to 4 Ru; N to 1 Ru (×2); C to 2 Ru; O to 2 Ru"}, "top": {"eV_against_the_top_on_the_structures_mesh": 0.0, "parting_C9–H10_Å": 1.43, "forming_H10–O12_Å": 1.3, "bonded": "C to 4 Ru; N to 1 Ru (×2); C to 2 Ru; H to 1 Ru; O to 2 Ru"}, "after": {"eV_against_the_top_on_the_structures_mesh": -0.99, "parting_C9–H10_Å": 2.67, "forming_H10–O12_Å": 0.98, "bonded": "C to 4 Ru; N to 1 Ru (×2); C to 2 Ru; O to 2 Ru"}}, "at_the_top": {"bonds_to_the_slab_Å": {"C1–Ru(s)": [2.05, 2.08, 2.15, 2.33], "N2–Ru(s)": [2.23], "N8–Ru(s)": [2.13], "C9–Ru(s)": [2.16, 2.26], "H10–Ru(s)": [1.9], "O12–Ru(s)": [1.91, 2.11]}, "own_bonds_Å": {"C1–N2": 1.35, "N2–C3": 1.35, "C3–C4": 1.49, "C3–N8": 1.34, "N8–C9": 1.41}, "bader_charge_e": -1.72, "bader_charges_e": {"C1": -0.01, "N2": -1.18, "C3": 0.98, "C4": 0.03, "N8": -1.11, "C9": -0.03, "O12": -0.9}, "work_function_eV": {"clean": 4.87, "with_it": 4.6}, "d_band_centre_of_the_bonded_atoms_when_clean_eV": -1.44, "largest_move_of_a_slab_atom_Å": 0.12, "wavenumbers_cm-1": "1557i 63 170 177 204 227 244 265 275 282 333 386 454 504 527 542 635 669 724 825 965 1001 1067 1107 1191 1223 1279 1352 1377 1424 1435 1457 2909 2986 2992 3054", "structure_Å": "C1 0.00 0.00 0.10; N2 0.00 -0.70 1.25; C3 -1.03 -1.42 1.73; C4 -0.76 -2.37 2.86; H5 -1.51 -2.28 3.65; H6 -0.78 -3.41 2.48; H7 0.23 -2.17 3.27; N8 -2.21 -1.39 1.09; C9 -3.24 -2.32 1.34; H10 -4.30 -1.43 1.68; H11 -3.11 -3.00 2.20; O12 -5.27 -0.59 1.46; Ru(s) -0.50 -1.55 -1.57; Ru(s) -0.83 1.14 -1.42; Ru(s) 1.68 -1.32 -0.08; Ru(s) 1.44 1.44 -0.14; Ru(s) -2.86 -0.49 -0.73; Ru(s) -2.66 -3.17 -0.67; Ru(s) -4.93 -2.10 0.02; Ru(s) -5.15 0.74 0.08"}}, "run_times": ["a search for a fragment's poses with the learned potential PET-MAD (91 atoms): 733 s on 16 vCPUs (AMD EPYC).", "a search for a step's saddles with the learned potential PET-MAD (92 atoms): 1,505 s on 16 vCPUs (AMD EPYC).", "rev-vdW-DF2 search for a saddle and its ends in our DFT code, with the learned potential PET-MAD choosing the steps (92 atoms): 1,353 s on 16 vCPUs (Intel Xeon).", "rev-vdW-DF2 relaxation of a slab in our DFT code (80 atoms): 45 s on 16 vCPUs (AMD EPYC).", "rev-vdW-DF2 single point on a slab in our DFT code, with a search for lower electronic states, 3 runs (80 to 92 atoms): 31 to 1,319 s each on 16 vCPUs (AMD EPYC, Intel Xeon).", "r²SCAN+rVV10 single point on a slab in our DFT code, with a search for lower electronic states, 2 runs (80 to 92 atoms): 170 to 335 s each on 16 vCPUs (AMD EPYC).", "optB88-vdW single point on a slab in our DFT code, with a search for lower electronic states, 2 runs (80 to 92 atoms): 45 to 101 s each on 16 vCPUs (AMD EPYC).", "RPBE single point on a slab in our DFT code, with a search for lower electronic states, 2 runs (80 to 92 atoms): 39 to 84 s each on 16 vCPUs (AMD EPYC).", "searches for saddles and their ends with a learned potential, and not DFT (92 atoms): 35 s on one shared H100.", "rev-vdW-DF2 force constants of an adsorbate by finite differences in our DFT code, 2 runs (92 atoms): 923 to 1,447 s each on 16 vCPUs (AMD EPYC, Intel Xeon)."]}